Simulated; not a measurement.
{"formula": "Mn2Ti3V(PO4)6", "space_group": "P1", "property": "orbital make-up of the electronic states", "method": {"name": "r²SCAN+U (U = 1.7 eV on Mn, 1.4 eV on Ti and 1 eV on V), with Löwdin's projections of the states", "program": "our DFT code", "known_error": "In our tests on eleven compounds of Cr to Ni, VASP's U, which acts on other orbitals than our DFT code's, gave the d states 1 to 9 points more of the valence edge, in one made the lowest empty state another band's, and moved the d states' centre up by up to 0.4 eV and the anion's p down by up to 0.6 in the five where those were compared, while another choice of orbitals often changes a share by 10 to 60% of itself."}, "notes": ["Our DFT code projects the states on free atoms' orbitals, made orthogonal by Löwdin's method, and our own script averages over energy, so counts and shares are approximate.", "A shell's centre is the mean energy of the middle 80% of its filled states, over all its element's atoms, and its marks are the means around their 10% and 90% points. Its count includes its share of the bonds, so a formally empty shell has one too.", "What a shell has below the lowest energy that is counted, as in the 2s bands of N, O and F, is left out, so its count can be short.", "Energies are from the valence-band top, and states are counted down to −12 eV. A shell may have gaps between its marks, so its centre is a mean and needn't be a level. Weight in a distant band can pull a mark far out, and the centre too.", "The U lowers the filled states of the shell that it acts on and raises the empty ones, so these figures depend on its size.", "The shares of the highest filled and the lowest empty state are means over any states that are degenerate with them. Those within 0.3 eV can differ, since a flatter band nearby can outweigh that state.", "The rest of the states lies in shells that aren't named, such as most elements' outer s, or in no orbital, as between the atoms. Most metals' empty p shells aren't projected on, so their neighbours' counts and shares take in part of that weight.", "The remaining notes are on the crystal's structure and ground state.", "In our tests on oxides, the gap in r²SCAN with a U missed measured ones by 0.5 eV on average, and was about as often too wide as too narrow.", "r²SCAN+U can choose the wrong magnetic order, or give one to a crystal that really has none.", "With a U, an order of the d orbitals can distort a crystal far more than it really does."], "caution": "The crystal's structure or ground state is in some doubt; see the notes after the results.", "values": {"filled_shells": {"Mn 3d": {"electrons_per_atom": 5.1, "centre_eV": -4.01, "lower_mark_eV": -6.4, "upper_mark_eV": -2.3}, "Ti 3d": {"electrons_per_atom": 1.9, "centre_eV": -5.63, "lower_mark_eV": -9.4, "upper_mark_eV": -0.5}, "V 3d": {"electrons_per_atom": 3.0, "centre_eV": -3.13, "lower_mark_eV": -8.0, "upper_mark_eV": -0.9}, "P 3p": {"electrons_per_atom": 1.0, "centre_eV": -7.67, "lower_mark_eV": -8.8, "upper_mark_eV": -4.9}, "O 2p": {"electrons_per_atom": 5.0, "centre_eV": -5.44, "lower_mark_eV": -9.0, "upper_mark_eV": -3.0}}, "shares_within_0.3_eV_of_the_valence_band_top_percent": {"Ti 3d": 84, "O 2p": 10, "P 3p": 1, "Mn 3d": 1, "the rest": 4}, "shares_within_0.3_eV_of_the_conduction_band_bottom_percent": {"Ti 3d": 73, "O 2p": 12, "V 3d": 9, "P 3p": 2, "the rest": 4}, "shares_of_the_highest_filled_state_percent": {"Ti 3d": 84, "O 2p": 10, "P 3p": 1, "Mn 3d": 1, "the rest": 4}, "shares_of_the_lowest_empty_state_percent": {"Ti 3d": 60, "V 3d": 22, "O 2p": 11, "P 3p": 2, "Mn 3d": 1, "the rest": 4}}, "structure": {"cell": {"a": 8.551, "b": 8.566, "c": 8.581, "alpha": 60.19, "beta": 60.33, "gamma": 60.32}, "sites": [["Mn", "1a", 0, 0, 0], ["Mn", "1a", 0.4985, 0.4999, 0.4966], ["Ti", "1a", 0.146, 0.1474, 0.1464], ["Ti", "1a", 0.3563, 0.3589, 0.3569], ["Ti", "1a", 0.8524, 0.8545, 0.8531], ["V", "1a", 0.6413, 0.6407, 0.6397], ["P", "1a", 0.0372, 0.4563, 0.7523], ["P", "1a", 0.2497, 0.9575, 0.5458], ["P", "1a", 0.4538, 0.7541, 0.0374], ["P", "1a", 0.5458, 0.2512, 0.9563], ["P", "1a", 0.7517, 0.0384, 0.4548], ["P", "1a", 0.9554, 0.5468, 0.2488], ["O", "1a", 0.0088, 0.385, 0.1807], ["O", "1a", 0.0605, 0.2625, 0.9158], ["O", "1a", 0.0858, 0.9337, 0.7388], ["O", "1a", 0.1113, 0.5152, 0.3075], ["O", "1a", 0.1827, 0.0101, 0.3834], ["O", "1a", 0.2296, 0.4497, 0.5911], ["O", "1a", 0.2595, 0.9175, 0.0638], ["O", "1a", 0.3079, 0.1136, 0.5143], ["O", "1a", 0.3834, 0.1846, 0.007], ["O", "1a", 0.4112, 0.7651, 0.5514], ["O", "1a", 0.4471, 0.5924, 0.2301], ["O", "1a", 0.4861, 0.6998, 0.8797], ["O", "1a", 0.5139, 0.3088, 0.1123], ["O", "1a", 0.5524, 0.4128, 0.7634], ["O", "1a", 0.5902, 0.2308, 0.4481], ["O", "1a", 0.6145, 0.8221, 0.989], ["O", "1a", 0.6962, 0.8802, 0.4867], ["O", "1a", 0.7395, 0.0877, 0.932], ["O", "1a", 0.7629, 0.5518, 0.4086], ["O", "1a", 0.8198, 0.9887, 0.6153], ["O", "1a", 0.8802, 0.4901, 0.6934], ["O", "1a", 0.9152, 0.0634, 0.2615], ["O", "1a", 0.9329, 0.7406, 0.0847], ["O", "1a", 0.9872, 0.6167, 0.8202]], "relaxed_in": "r²SCAN+U (U = 1.7 eV on Mn, 1.4 eV on Ti and 1 eV on V)", "starting_structure": "a calculated one from the Materials Project"}, "ground_state": {"method": "r²SCAN+U", "program": "our DFT code", "energy_above_hull_meV_per_atom": 0, "magnetic_order": "antiferromagnetic", "kind_of_order_is_decided_in_this_method": false}, "notes_on_the_results": {"notes": ["The remaining notes are on the crystal's structure and ground state.", "The crystal's structure is within 0.1 Å of space group R3.", "The crystal's relaxation began in space group R3 with 36 atoms in the primitive cell, and didn't keep that symmetry.", "The magnetic order is undecided, since the lowest states are too close to rank with confidence.", "The electrons with a U may settle in several states, and this is the lowest that a search found in this cell."]}, "run_times": {"this_property": ["Our DFT code, r²SCAN+U single point with density of states (72 atoms, 48 k-points, 245-point k-mesh for the density of states, spin-polarised): 51 min on 16 vCPUs (AMD EPYC)."]}}